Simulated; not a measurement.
{"formula": "LaMgSi", "space_group": "I4/mmm", "property": "orbital make-up of the electronic states", "method": {"name": "r²SCAN, with Löwdin's projections of the states", "program": "our DFT code", "known_error": "In our tests on 61 crystals, our DFT code and VASP agreed within 0.05 eV on a centre and 1 point on a share nine times in ten, but another choice of orbitals often changes a share by 10 to 60% of itself, and typically moves a centre by 0.1 eV, or by 0.3 for an early metal's d and 0.7 for a metal's p."}, "notes": ["Our DFT code projects the states on free atoms' orbitals, made orthogonal by Löwdin's method, and our own script averages over energy, so counts and shares are approximate.", "A shell's centre is the mean energy of the middle 80% of its filled states, over all its element's atoms, and its marks are the means around their 10% and 90% points. Its count includes its share of the bonds, so a formally empty shell has one too.", "Energies are from the Fermi level, and states are counted down to −12 eV, or −17 for La 5d and Si 3p. A shell may have gaps between its marks, so its centre is a mean and needn't be a level. Weight in a distant band can pull a mark far out, and the centre too.", "Densities of states are of both spins, and are converged to about 5%, except beside narrow peaks and in dips. Those at the Fermi level are averaged over about 0.1 eV, so beside a steep edge they take in its tail.", "The rest of the states lies in shells that aren't named, such as most elements' outer s, or in no orbital, as between the atoms. Most metals' empty p shells aren't projected on, so their neighbours' counts and shares take in part of that weight.", "The d shell of La is wide enough to take in part of the neighbours' states, so its weight in the filled states and at the Fermi level can be too high.", "The f shell of La is empty in the free atom, so its count is mixed in from other states, and its weight in the filled states and at the Fermi level depends much on the projection."], "structure": {"cell": {"a": 4.326, "c": 15.969}, "sites": [["La", "4e", 0, 0, 0.1675], ["Mg", "4c", 0, 0.5, 0], ["Si", "4e", 0, 0, 0.3742]], "relaxed_in": "r²SCAN", "starting_structure": "a calculated one from the Alexandria database"}, "values": {"filled_shells": {"La 5d": {"electrons_per_atom": 2.4, "centre_eV": -1.83, "lower_mark_eV": -5.8, "upper_mark_eV": -0.5}, "La 4f": {"electrons_per_atom": 0.1, "centre_eV": -1.25, "lower_mark_eV": -4.0, "upper_mark_eV": -0.3}, "Si 3p": {"electrons_per_atom": 3.4, "centre_eV": -1.84, "lower_mark_eV": -3.6, "upper_mark_eV": -0.7}}, "states_at_the_fermi_level_per_eV_per_atom": 0.41, "mean_states_per_eV_per_atom_in_ranges_from_the_fermi_level": {"−1.5 to 0 eV": 0.68, "−0.3 to 0 eV": 0.31, "0 to 0.3 eV": 0.59, "0 to 1.5 eV": 0.49}, "shares_at_the_fermi_level_percent": {"La 5d": 63, "Si 3p": 20, "La 4f": 4, "the rest": 13}, "states_at_the_fermi_level_per_eV_per_atom_of_its_element": {"La 5d": 0.77, "La 4f": 0.046, "Si 3p": 0.25}}, "ground_state": {"method": "r²SCAN", "program": "our DFT code", "energy_above_hull_meV_per_atom": 24, "magnetic_order": "none"}, "notes_on_the_results": {"notes": ["Within 1.5 eV of the Fermi level the density of states, per eV and atom and averaged over about 0.1 eV, is highest (1.26) at the lower end of that range. Within 1.5 eV of the Fermi level it is lowest (0.30) at −0.10 eV."]}, "run_times": {"this_property": ["Our DFT code, r²SCAN single point with density of states (6 atoms, 9×9×9 k-mesh, 16×16×16 k-mesh for the density of states): 10 s on 16 vCPUs (AMD EPYC)."]}}